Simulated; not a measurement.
{"formula": "Be2Sn2AsP3", "space_group": "C2", "property": "Raman spectrum", "method": {"name": "harmonic modes at Γ, from force constants, Born charges and Raman tensors by perturbation theory in r²SCAN, with Placzek's formula for a powder's areas at 532 nm and 300 K, off resonance", "program": "The DFT code, with our own scripts for the modes, their symmetries and their areas", "known_error": "In our tests on 40 insulators, half of 110 measured Raman lines were met within 1.4%, and nine in ten within 7%; the line of largest area was the one that is measured strongest in 8 of 10 crystals (whose spectra we took from memory), and no efficiency was set against a measured one."}, "notes": ["Strongest means of largest area. Widths aren't calculated, and a narrow line may stand taller.", "Only a few kinds of bond are examined in naming a mode's motion, so it may also stretch others.", "Stability away from Γ wasn't calculated.", "The values leave out spin–orbit coupling."], "caution": "Some of these results are doubtful; see the notes after them.", "structure": {"cell": {"a": 12.241, "b": 5.459, "c": 5.459, "beta": 116.31}, "sites": [["Be", "4c", 0.1285, 0, 0.3872], ["Sn", "4c", 0.1259, 0.5118, 0.872], ["As", "2a", 0, 0.2001, 0], ["P", "2b", 0, 0.8081, 0.5], ["P", "4c", 0.2499, 0.2562, 0.7005]], "relaxed_in": "r²SCAN", "starting_structure": "a calculated one from the Open Quantum Materials Database"}, "values": {"lines_allowed_by_symmetry": 21, "strongest_line_cm-1": 309, "strongest_line_percent_of_area": 23, "strongest_line_efficiency_1e-9_per_cm_per_sr": 6200, "total_efficiency_1e-9_per_cm_per_sr": 27000, "lines": [{"frequency_cm-1": 99, "symmetry": "B", "area_percent_of_strongest": "<1", "kinetic_energy_and_motion": "Sn 73%"}, {"frequency_cm-1": 100, "symmetry": "A", "area_percent_of_strongest": "<1", "kinetic_energy_and_motion": "Sn 76%"}, {"frequency_cm-1": 131, "symmetry": "A", "area_percent_of_strongest": 3, "kinetic_energy_and_motion": "Sn 82%"}, {"frequency_cm-1": 143, "symmetry": "B", "area_percent_of_strongest": 26, "kinetic_energy_and_motion": "As 57%, Sn 28%"}, {"frequency_cm-1": 184, "symmetry": "B", "area_percent_of_strongest": 19, "kinetic_energy_and_motion": "P 55%, Sn 19%, Be 16%"}, {"frequency_cm-1": 204, "symmetry": "A", "area_percent_of_strongest": 10, "kinetic_energy_and_motion": "P 67%, Sn 17%, Be 16%"}, {"frequency_cm-1": 227, "symmetry": "A", "area_percent_of_strongest": 81, "kinetic_energy_and_motion": "As 63%, Sn 31%"}, {"frequency_cm-1": 232, "symmetry": "B", "area_percent_of_strongest": 22, "kinetic_energy_and_motion": "As 69%, Sn 23%"}, {"frequency_cm-1": 290, "symmetry": "B", "area_percent_of_strongest": 1, "kinetic_energy_and_motion": "P 75%"}, {"frequency_cm-1": 306, "symmetry": "B", "area_percent_of_strongest": 4, "kinetic_energy_and_motion": "P 74%, Sn 18%"}, {"frequency_cm-1": 309, "symmetry": "A", "area_percent_of_strongest": 100, "kinetic_energy_and_motion": "P 86%"}, {"frequency_cm-1": 331, "symmetry": "A", "area_percent_of_strongest": 12, "kinetic_energy_and_motion": "P 83%"}, {"frequency_cm-1": 332, "symmetry": "A", "area_percent_of_strongest": 13, "kinetic_energy_and_motion": "P 82%"}, {"frequency_cm-1": 339, "symmetry": "B", "area_percent_of_strongest": 8, "kinetic_energy_and_motion": "P 94%"}, {"frequency_cm-1": 347, "symmetry": "B", "area_percent_of_strongest": 51, "kinetic_energy_and_motion": "P 88%"}, {"frequency_cm-1": 471, "symmetry": "A", "area_percent_of_strongest": 20, "kinetic_energy_and_motion": "Be 93%; stretches Be–As and Be–P"}, {"frequency_cm-1": 473, "symmetry": "B", "area_percent_of_strongest": 8, "kinetic_energy_and_motion": "Be 90%; stretches Be–P"}, {"frequency_cm-1": 519, "symmetry": "B", "area_percent_of_strongest": 25, "kinetic_energy_and_motion": "Be 85%; stretches Be–P and Be–As"}, {"frequency_cm-1": 526, "symmetry": "A", "area_percent_of_strongest": 18, "kinetic_energy_and_motion": "Be 82%, P 17%; stretches Be–P"}, {"frequency_cm-1": 550, "symmetry": "A", "area_percent_of_strongest": 6, "kinetic_energy_and_motion": "Be 91%; stretches Be–P"}, {"frequency_cm-1": 562, "symmetry": "B", "area_percent_of_strongest": 4, "kinetic_energy_and_motion": "Be 78%, P 22%; stretches Be–P"}], "optical_modes_by_where_symmetry_allows_them": {"Raman and infrared": "10A + 11B"}, "mean_electronic_permittivity": 10.22}, "ground_state": {"method": "r²SCAN", "program": "dft", "energy_above_hull_meV_per_atom": 6, "magnetic_order": "none"}, "notes_on_the_results": {"notes": ["The line at 227 cm⁻¹ is 81% as strong as the strongest, so a small error could make them change places.", "In the vibration at 309 cm⁻¹, with the largest move of an atom taken as 0.1 Å, the first-order changes of length include +0.02 to +0.03 Å for Be–P (2.19 to 2.20 Å long), +0.03 Å for Be–As (2.28 Å long) and −0.08 to −0.03 Å for Sn–P (2.52 to 2.53 Å long).", "With a least direct gap of only 1.25 eV in r²SCAN, the Raman strengths are rough, and in our test a gap of 1.2 eV gave ZnO the wrong strongest line. They grow fast as a gap narrows, so any error in the gap shows in them, and a laser of 2.33 eV that is near the real gap, or above it, gives other strengths, by resonance.", "Polar modes are given at their transverse frequencies, with only the Raman area that is scattered within about 15 cm⁻¹ of those. Their longitudinal and oblique waves scatter at other frequencies, up to 581 cm⁻¹, and are left out of the lines, the total and the shares.", "The remaining notes are on the crystal's structure and ground state.", "At its size, the gap in r²SCAN is typically 20 to 40% too narrow, by our tests, and can be under half the real one."]}, "run_times": {"this_property": ["r²SCAN DFPT Γ-point phonons, permittivity and Born charges with their ground state (8 atoms, 128 k-points, 432-point k-mesh for the density and further k-points of its own for the field's response): 77 s on 16 vCPUs (AMD EPYC).", "r²SCAN DFPT Raman tensors and χ⁽²⁾ with their ground state (8 atoms, 5×5×5 k-mesh, 9×9×9 k-mesh for the density and further k-points of its own for the field's response): 7.4 min on 16 vCPUs (AMD EPYC).", "Together these used 2.3 vCPU-hours."]}}